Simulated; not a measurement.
{"formula": "SiC", "space_group": "F-43m", "property": "self-trapping of a carrier as a small polaron", "of": {"carrier": "electron"}, "method": {"name": "r²SCAN supercell at one k-point, searched from several distortions in PBEsol, with the carrier's self-interaction avoided by taking its energy from an orbital of the distorted, neutral cell and its forces from a run with a twentieth of it", "program": "VASP 6.6.1, with our DFT code for the permittivities", "known_error": "In 34 cases in oxides and halides, of which only three were free holes, it agreed with measurement on whether a carrier traps itself."}, "notes": ["A starting distortion around a single atom was calculated for Si, and for no other element.", "The remaining notes are on the crystal's structure and ground state.", "The gap in r²SCAN is typically 20 to 30% too narrow, by our tests."], "caution": "The crystal's structure or ground state is in some doubt; see the notes after the results.", "structure": {"cell": {"a": 4.356}, "sites": [["Si", "4a", 0, 0, 0], ["C", "4c", 0.25, 0.25, 0.25]], "relaxed_in": "r²SCAN", "starting_structure": "a measured one from the Crystallography Open Database"}, "values": {"trapping_energy_eV": 0.0}, "ground_state": {"method": "r²SCAN", "program": "our DFT code", "energy_above_hull_meV_per_atom": 0, "magnetic_order": "none"}, "notes_on_the_results": {"notes": ["The supercell has 72 atoms, and its images lie 9.7 Å apart. In that cell, at one mean-value k-point, away from Γ, VASP relaxed two starting distortions with PBEsol, in which none bound the electron, and then the likeliest of them with r²SCAN. In r²SCAN, at that k-point, the undistorted cell's lowest empty orbital is 50% on Si and 50% on C, counting only what lies within spheres about the atoms, which would miss much of it if it is s-like.", "No self-trapped electron was found. From the likeliest starting structure it spread too far to count as localised in both functionals, even when the forces that it exerts on the atoms were artificially increased. So the trapping energy is given as 0. A large polaron, wider than the cell, isn't ruled out.", "The remaining notes are on the crystal's structure and ground state.", "One structure of this formula that might lie lower, SiC (space group R3m, with 98 atoms in its primitive cell), went uncalculated, so the energy above the hull may be too low."]}, "run_times": {"this_property": ["Our DFT code, r²SCAN single point (2 atoms, 432 k-points): 3 s on 4 vCPUs (AMD EPYC).", "Our DFT code, r²SCAN DFPT Γ-point phonons, permittivity and Born charges with their ground state (2 atoms, 432 k-points, 432-point k-mesh for the density and further k-points of its own for the field's response): 5 s on 4 vCPUs (AMD EPYC)."]}}